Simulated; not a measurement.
{"formula": "SiO2", "space_group": "C2/m", "property": "surface energy and band edges", "of": {"face": "(1 0 0)", "termination": "half a plane of O, with O at 0.13 Å beneath it as cut"}, "method": {"name": "r²SCAN on a slab", "program": "dft"}, "notes": ["The cut leaves half of one plane on each side, and a face that ends in a whole plane can have very different values.", "The cut breaks 4.4 Si–O (1.60 Å) bonds per nm², for the two new faces together.", "The slab is bare and stoichiometric. A learned potential (PET-OMat) chose its cut and starting positions, from which r²SCAN relaxed it, with its middle held.", "The remaining notes are on the crystal's structure and ground state.", "A real form can lie above another if it is made at high pressure or temperature. DFT can also misrank two forms, as r²SCAN puts rutile above anatase, and hcp Co above bcc.", "The gap in r²SCAN is typically 20 to 30% too narrow, by our tests."], "caution": "Some of these results are doubtful; see the notes after them.", "values": {"surface_energy_J_per_m2": null, "ionisation_energy_eV": null, "electron_affinity_eV": null}, "structure": {"cell": {"a": 10.447, "b": 15.105, "c": 8.938, "beta": 105.59}, "sites": [["Si", "8j", 0.0976, 0.1023, 0.3108], ["Si", "8j", 0.148, 0.2557, 0.1051], ["Si", "8j", 0.1958, 0.1025, 0.6702], ["O", "4e", 0.25, 0.25, 0], ["O", "4g", 0, 0.2745, 0], ["O", "4i", 0.1197, 0, 0.2728], ["O", "4i", 0.2373, 0, 0.7037], ["O", "8j", 0.0591, 0.122, 0.7166], ["O", "8j", 0.1541, 0.163, 0.1961], ["O", "8j", 0.1761, 0.1241, 0.4886], ["O", "8j", 0.1886, 0.3358, 0.228]], "relaxed_in": "r²SCAN", "starting_structure": "a measured one from the Crystallography Open Database", "slab": {"atoms": 144, "thickness_A": 20.1, "surface_cell": {"a": 8.94, "b": 15.1, "gamma": 90.0}}}, "ground_state": {"method": "r²SCAN", "program": "dft", "energy_above_hull_meV_per_atom": 21, "magnetic_order": "none"}, "notes_on_the_results": {"notes": ["More than 3.5 Å below the face, neighbouring atoms move 0.5 Å against each other as the slab relaxes, so it may no longer be a piece of this crystal. So its figures are unreliable, and none is given as a value.", "The remaining notes are on the crystal's structure and ground state.", "The crystal lies 21 meV per atom above another structure of this formula, a measured one (COD 9005017) in space group P3_221."], "on_the_method": {"known_error": "None applies, since it gives no value."}}, "run_times": {"this_property": ["The learned potential PET-OMat, first guess at the structure, which DFT may not use (36 atoms): 13 s on 4 vCPUs (Intel Xeon).", "The learned potential PET-OMat, screening and relaxations of candidate slabs, 4 runs (at most 128 atoms): from 2.0 min (1 face) to 19 min (14 faces) on 16 vCPUs, summing to 27 min.", "r²SCAN single point, 17 runs: from 6 s (36 atoms, 3×3×3 k-mesh) to 5.8 min (144 atoms, 28 k-points, cell with vacuum) on 16 vCPUs, summing to 29 min.", "r²SCAN relaxation in a fixed cell, 7 runs (cell with vacuum): from 57 s (108 atoms, 4 k-points, 9 steps) to 8.2 min (108 atoms, 20 k-points, 17 steps) on 16 vCPUs, summing to 19 min.", "r²SCAN single point with band energies, 3 runs (cell with vacuum): from 64 s (108 atoms, 9 k-points, bands at 10 k-points) to 5.0 min (108 atoms, 42 k-points, bands at 17 k-points) on 16 vCPUs (AMD EPYC), summing to 9.0 min.", "r²SCAN single point with band energies, 2 runs (36 atoms, bands at 1 k-point): 19 s (8 k-points) and 24 s (12 k-points) on 4 vCPUs (Intel Xeon).", "HSE06 single point with band energies (36 atoms, 8 k-points, bands at 1 k-point): 14 s on 16 vCPUs (AMD EPYC).", "HSE06 single point (72 atoms, 4 k-points, cell with vacuum): 50 s on 16 vCPUs (AMD EPYC).", "Together these used 23 vCPU-hours.", "These runs were for 4 cuts of its faces together."]}}